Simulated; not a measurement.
{"formula": "RbTaO3", "space_group": "C2/m", "property": "orbital make-up of the electronic states", "method": {"name": "r²SCAN, with Löwdin's projections of the states", "program": "our DFT code", "known_error": "In our tests on 61 crystals, our DFT code and VASP agreed within 0.05 eV on a centre and 1 point on a share nine times in ten, but another choice of orbitals often changes a share by 10 to 60% of itself, and typically moves a centre by 0.1 eV, or by 0.3 for an early metal's d and 0.7 for a metal's p."}, "notes": ["Our DFT code projects the states on free atoms' orbitals, made orthogonal by Löwdin's method, and our own script averages over energy, so counts and shares are approximate.", "A shell's centre is the mean energy of the middle 80% of its filled states, over all its element's atoms, and its marks are the means around their 10% and 90% points. Its count includes its share of the bonds, so a formally empty shell has one too.", "What a shell has below the lowest energy that is counted, as in the 2s bands of N, O and F, is left out, so its count can be short.", "Energies are from the valence-band top, and states are counted down to −12 eV, or −17 for Rb 4p. A shell may have gaps between its marks, so its centre is a mean and needn't be a level. Weight in a distant band can pull a mark far out, and the centre too.", "The shares of the highest filled and the lowest empty state are means over any states that are degenerate with them. Those within 0.3 eV can differ, since a flatter band nearby can outweigh that state.", "The rest of the states lies in shells that aren't named, such as most elements' outer s, or in no orbital, as between the atoms. Most metals' empty p shells aren't projected on, so their neighbours' counts and shares take in part of that weight.", "These states are calculated without spin–orbit coupling, which would split Rb 4p and Ta 5d.", "The remaining notes are on the crystal's structure and ground state.", "In a wide-gap oxide of Ti, V, Nb, Ta, Mo or W, the gap in r²SCAN is typically 0 to 15% below the measured edge of absorption, by our tests."], "structure": {"cell": {"a": 9.614, "b": 8.52, "c": 8.169, "beta": 95.06}, "sites": [["Rb", "4g", 0, 0.234, 0], ["Rb", "4i", 0.3382, 0, 0.2608], ["Ta", "4h", 0, 0.1894, 0.5], ["Ta", "4i", 0.2604, 0, 0.6959], ["O", "4i", 0.1227, 0, 0.448], ["O", "4i", 0.3315, 0, 0.909], ["O", "8j", 0.1135, 0.34, 0.3977], ["O", "8j", 0.1197, 0.1672, 0.7111]], "relaxed_in": "r²SCAN", "starting_structure": "a measured one from the Crystallography Open Database"}, "values": {"filled_shells": {"Rb 4p": {"electrons_per_atom": 6.0, "centre_eV": -9.08, "lower_mark_eV": -9.5, "upper_mark_eV": -8.7}, "Ta 5d": {"electrons_per_atom": 2.4, "centre_eV": -3.28, "lower_mark_eV": -4.6, "upper_mark_eV": -1.5}, "O 2p": {"electrons_per_atom": 5.0, "centre_eV": -1.91, "lower_mark_eV": -4.2, "upper_mark_eV": -0.4}}, "shares_within_0.3_eV_of_the_valence_band_top_percent": {"O 2p": 97, "Ta 5d": 1, "the rest": 2}, "shares_within_0.3_eV_of_the_conduction_band_bottom_percent": {"Ta 5d": 86, "O 2p": 11, "the rest": 3}, "shares_of_the_highest_filled_state_percent": {"O 2p": 97, "the rest": 2}, "shares_of_the_lowest_empty_state_percent": {"Ta 5d": 82, "O 2p": 13, "the rest": 5}}, "ground_state": {"method": "r²SCAN", "program": "our DFT code", "energy_above_hull_meV_per_atom": 0, "magnetic_order": "none"}, "notes_on_the_results": {"notes": ["The highest energy at which Rb 4p holds most of the states is −8.66 eV, and the next band begins 3.85 eV above that."]}, "run_times": {"this_property": ["Our DFT code, r²SCAN single point with density of states (20 atoms, 48 k-points, 567-point k-mesh for the density of states): 37 s on 16 vCPUs (AMD EPYC)."]}}